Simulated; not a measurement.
{"formula": "CaIn6Te10", "space_group": "C2", "property": "electric field gradients and quadrupole couplings", "method": {"name": "r²SCAN+rVV10", "program": "dft", "known_error": "In our tests on 74 crystals, 83 quadrupole couplings of various elements lay typically 10% from the measured ones, and within 25% four times in five, though small ones can be far off."}, "notes": ["The gradients are for atoms at rest. Vzz is the tensor's principal value of largest size. A coupling is the size of eQVzz/h, for the isotope's tabulated quadrupole moment Q (Stone, IAEA, INDC(NDS)-0833, 2021). A site's number counts its element's sites in the structure's order.", "Spin–orbit coupling is left out, which can move the gradients at and beside In and Te. In our tests it moved some heavy elements' by next to nothing, and Bi's in Bi₂Se₃ by over half.", "The remaining notes are on the crystal's structure and ground state.", "The gap in r²SCAN+rVV10 is typically 20 to 30% too narrow, by our tests.", "With spin–orbit coupling a gap in r²SCAN+rVV10 is usually too narrow, so it needn't be nearer the real one than the gap without."], "caution": "Some of these results are doubtful; see the notes after them.", "structure": {"cell": {"a": 15.385, "b": 15.035, "c": 10.649, "beta": 90.52}, "sites": [["Ca", "4c", 0.1274, 0.0024, 0.2543], ["In", "4c", 0.0377, 0.6623, 0.3291], ["In", "4c", 0.0462, 0.174, 0.8278], ["In", "4c", 0.1439, 0.8604, 0.5736], ["In", "4c", 0.2075, 0.2394, 0.1279], ["In", "4c", 0.216, 0.5243, 0.1569], ["In", "4c", 0.2451, 0.2939, 0.749], ["Te", "2a", 0, 0.0404, 0], ["Te", "2b", 0, 0.9658, 0.5], ["Te", "4c", 0.0541, 0.4897, 0.2508], ["Te", "4c", 0.085, 0.7969, 0.1605], ["Te", "4c", 0.0953, 0.2075, 0.3289], ["Te", "4c", 0.1166, 0.3302, 0.9341], ["Te", "4c", 0.1312, 0.6752, 0.5651], ["Te", "4c", 0.1675, 0.8762, 0.8355], ["Te", "4c", 0.1842, 0.1257, 0.6674], ["Te", "4c", 0.2093, 0.5769, 0.905], ["Te", "4c", 0.2192, 0.4252, 0.5689]], "relaxed_in": "r²SCAN+rVV10", "starting_structure": "a guess, made by putting other elements into another crystal's structure, and relaxing or resizing it with learned potentials"}, "values": {"sites": {"Ca": {"Vzz_1e21_V_per_m2": -0.85, "asymmetry": 0.41, "isotope": "43Ca", "quadrupole_coupling_size_MHz": 0.839, "highest_NQR_line_MHz": 0.177}, "In1": {"Vzz_1e21_V_per_m2": -8.51, "asymmetry": 0.85, "Vzz_axis": "towards a neighbouring Te", "isotope": "115In", "quadrupole_coupling_size_MHz": 159, "highest_NQR_line_MHz": 24.9}, "In2": {"Vzz_1e21_V_per_m2": -3.82, "asymmetry": 0.89, "Vzz_axis": "towards a neighbouring Te", "isotope": "115In", "quadrupole_coupling_size_MHz": 71.2, "highest_NQR_line_MHz": 11.1}, "In3": {"Vzz_1e21_V_per_m2": -4.35, "asymmetry": 0.6, "Vzz_axis": "at 24° to its shortest bond (to Te)", "isotope": "115In", "quadrupole_coupling_size_MHz": 81.1, "highest_NQR_line_MHz": 13.1}, "In4": {"Vzz_1e21_V_per_m2": 6.02, "asymmetry": 0.3, "Vzz_axis": "at 88° to its shortest bond (to Te)", "isotope": "115In", "quadrupole_coupling_size_MHz": 112, "highest_NQR_line_MHz": 18.6}, "In5": {"Vzz_1e21_V_per_m2": 8.63, "asymmetry": 0.87, "Vzz_axis": "at 86° to its shortest bond (to Te)", "isotope": "115In", "quadrupole_coupling_size_MHz": 161, "highest_NQR_line_MHz": 25.2}, "In6": {"Vzz_1e21_V_per_m2": 6.59, "asymmetry": 0.5, "Vzz_axis": "at 85° to its shortest bond (to Te)", "isotope": "115In", "quadrupole_coupling_size_MHz": 123, "highest_NQR_line_MHz": 20.1}, "Te1": {"Vzz_1e21_V_per_m2": -36.5, "asymmetry": 0.11}, "Te2": {"Vzz_1e21_V_per_m2": -29.4, "asymmetry": 0.73}, "Te3": {"Vzz_1e21_V_per_m2": -56.2, "asymmetry": 0.11}, "Te4": {"Vzz_1e21_V_per_m2": -42.6, "asymmetry": 0.18}, "Te5": {"Vzz_1e21_V_per_m2": -40.0, "asymmetry": 0.29}, "Te6": {"Vzz_1e21_V_per_m2": -7.11, "asymmetry": 0.36}, "Te7": {"Vzz_1e21_V_per_m2": -11.2, "asymmetry": 0.5}, "Te8": {"Vzz_1e21_V_per_m2": -15.3, "asymmetry": 0.34}, "Te9": {"Vzz_1e21_V_per_m2": -8.45, "asymmetry": 0.56}, "Te10": {"Vzz_1e21_V_per_m2": -41.0, "asymmetry": 0.47}, "Te11": {"Vzz_1e21_V_per_m2": -40.1, "asymmetry": 0.21}}}, "ground_state": {"method": "r²SCAN+rVV10", "program": "dft", "energy_above_hull_meV_per_atom": 6, "magnetic_order": "none"}, "notes_on_the_results": {"notes": ["By Löwdin's projections, In1's p orbital along the axis of Vzz holds 0.61 electrons, and the two across it 0.55 each on average; In5's p orbital along the axis of Vzz holds 0.53 electrons, and the two across it 0.61 each on average; In6's p orbital along the axis of Vzz holds 0.56 electrons, and the two across it 0.61 each on average. These counts move charge from anions to cations, so they compare only between sites with like neighbours, and to about 0.03 electron. In our tests an imbalance of under 0.2 electron followed the gradient poorly.", "Where the asymmetry is near 1, Vzz's sign and axis say little.", "The remaining notes are on the crystal's structure and ground state.", "The ground state's band edges weren't searched for again with spin–orbit coupling, so its gap with that may be too wide."]}, "run_times": {"this_property": ["r²SCAN+rVV10 single point with electric field gradients (34 atoms, 32 k-points): 53 s on 16 vCPUs (AMD EPYC).", "r²SCAN+rVV10 single point (34 atoms, 32 k-points): 87 s on 16 vCPUs (AMD EPYC).", "Together these used 37 vCPU-minutes."]}}